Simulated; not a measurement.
{"formula": "CsTl2AcBr6", "space_group": "R3", "property": "refractive index and optical absorption", "method": {"name": "r²SCAN with spin–orbit coupling, by independent particles, with the shift that would give HSE06's gap without the coupling, and without excitons, local fields or phonons", "program": "dft", "known_error": "In our tests it missed 15 measured gaps of compounds of Tl, Pb or Bi by 0.4 eV on average, mostly too low, and eight refractive indices were 4% too high."}, "notes": ["Each transition is smeared by 0.1 eV, which limits how well an onset is placed.", "In our tests on five halides of Tl or Pb, HSE06's gap with the coupling was 0.4 to 1.0 eV narrower than the measured one.", "The remaining notes are on the crystal's structure and ground state.", "Without spin–orbit coupling, the gap in r²SCAN+rVV10 of a halide of Tl or Pb is typically about 10% too narrow.", "With spin–orbit coupling a gap in r²SCAN+rVV10 is usually too narrow, so it needn't be nearer the real one than the gap without."], "caution": "The crystal's structure or ground state is in some doubt; see the notes after the results.", "structure": {"cell": {"a": 8.459, "c": 20.473}, "sites": [["Cs", "3a", 0, 0, 0], ["Tl", "3a", 0, 0, 0.219], ["Tl", "3a", 0, 0, 0.7399], ["Ac", "3a", 0, 0, 0.5266], ["Br", "9b", 0.0429, 0.7071, 0.1211], ["Br", "9b", 0.0882, 0.3758, 0.292]], "relaxed_in": "r²SCAN+rVV10", "starting_structure": "a calculated one from the Alexandria database"}, "values": {"refractive_index_at_long_wavelengths": 1.86, "electronic_permittivity": 3.46, "refractive_index_at_589_nm": 1.92, "refractive_index_at_589_nm_by_polarisation": {"across c": 1.93, "along c": 1.9}, "birefringence_at_long_wavelengths": 0.026, "birefringence_at_589_nm": 0.03, "abbe_number": 19, "onset_of_direct_absorption_at_1_per_μm_eV": 4.22, "onset_above_band_gap_eV": 0.11, "onset_of_direct_absorption_at_10_per_μm_eV": 4.32, "direct_absorption_at_589_nm_per_μm": 0, "efficiency_of_an_ideal_solar_cell_0.5_μm_thick_by_direct_absorption_percent": 0.0}, "ground_state": {"method": "r²SCAN+rVV10", "program": "dft", "energy_above_hull_meV_per_atom": 90, "magnetic_order": "none"}, "notes_on_the_results": {"notes": ["Every transition is moved up by 0.42 eV, which without the coupling would make the least direct gap 4.87 eV, as in HSE06. The coupling narrows r²SCAN's least direct gap by 0.64 eV, to 3.81 eV, which the shift makes 4.22 eV. It narrows r²SCAN's band gap by 0.49 eV, and the same change turns the 4.60 eV in HSE06 into 4.11 eV.", "Up to 11 eV, the mean ε₂, smoothed by 0.1 eV, has peaks of 4.1 at 6.6 eV and 4.0 at 8.6 eV.", "Without the coupling, by the same functional and shift, absorption would reach 1 per μm at 4.87 eV, which is 0.27 eV above its band gap of 4.60 eV; the index at 589 nm would be 1.90; the Abbe number would be 22.1; a film's efficiency would be 0.0%.", "The remaining notes are on the crystal's structure and ground state.", "The crystal's relaxation moved far from the starting structure."]}, "run_times": {"this_property": ["r²SCAN single point, 2 runs (10 atoms): 20 s (3×3×3 k-mesh) and 44 s (98 k-points) on 4 vCPUs (Intel Xeon).", "r²SCAN single point with band energies, 5 runs (10 atoms, 3×3×3 k-mesh): from 31 s (bands at 8 k-points) to 91 s (bands at 48 k-points) on 4 vCPUs (Intel Xeon), summing to 4.8 min.", "HSE06 single point with band energies (10 atoms, 16 k-points, bands at 5 k-points): 57 s on 16 vCPUs (Intel Xeon).", "r²SCAN+SOC single point with band energies (10 atoms, 3×3×3 k-mesh, with a search for the band edges over many further k-points): 5.0 min on 16 vCPUs (Intel Xeon).", "r²SCAN+SOC single point with independent-particle optics (10 atoms, 50 k-points, 1,350-point k-mesh for the optics, 166 empty bands): 32 min on 32 vCPUs (Intel Xeon).", "r²SCAN single point with independent-particle optics (10 atoms, 50 k-points, 1,350-point k-mesh for the optics, 83 empty bands): 6.4 min on 16 vCPUs (Intel Xeon).", "r²SCAN single point with independent-particle optics (10 atoms, 50 k-points, 83 empty bands, k·p interpolation between the k-points): 7.3 min on 4 vCPUs (Intel Xeon).", "Together these used 21 vCPU-hours."]}}